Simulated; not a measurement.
{"formula": "CaRu4As12", "space_group": "Im-3", "property": "Mössbauer parameters", "of": {"nucleus": "99Ru"}, "method": {"name": "r²SCAN", "program": "dft", "known_error": "In our tests its isomer shifts missed 11 measured ones by 0.06 mm/s on average, of a range of 1.9."}, "notes": ["The parameters are for atoms at rest. Velocities are for the γ ray of 89.4 keV. The coupling is eQVzz, for the excited level's tabulated quadrupole moment Q of +231 mb (Stone, IAEA, INDC(NDS)-0833, 2021).", "The isomer shift is against Ru metal, from the density at the nucleus by a straight line that is fitted to the measured shifts of 11 sites. Four of those are complex ions, which we calculated in salts of our own choice. We haven't compared this nucleus's calculated couplings with measured ones."], "values": {"sites": {"Ru": {"isomer_shift_mm_per_s": -0.38, "quadrupole_coupling_mm_per_s": 0.62, "Vzz_1e21_V_per_m2": 8.06, "asymmetry": 0, "Vzz_axis": "along ⟨111⟩"}}}, "structure": {"cell": {"a": 8.532}, "sites": [["Ca", "2a", 0, 0, 0], ["Ru", "8c", 0.25, 0.25, 0.25], ["As", "24g", 0, 0.1492, 0.351]], "relaxed_in": "r²SCAN", "starting_structure": "a calculated one from the Alexandria database"}, "ground_state": {"method": "r²SCAN", "program": "dft", "energy_above_hull_meV_per_atom": 23, "magnetic_order": "none"}, "notes_on_the_results": {"notes": ["By Löwdin's projections, Ru's d orbitals hold 7.49 electrons, and dxy + dx²−y² − (dxz + dyz)/2 − dz² is −0.04, with z along the axis of Vzz. These counts move charge from anions to cations, so they compare only between sites with like neighbours, and to about 0.03 electron. A positive imbalance makes Vzz more positive, but uneven p orbitals, which aren't counted, often outweigh it."]}, "run_times": {"this_property": ["r²SCAN single point with electric field gradients (17 atoms, 9×9×9 k-mesh): 9 s on 16 vCPUs (AMD EPYC).", "r²SCAN single point with electric field gradients (17 atoms, 256 k-points): 20 s on 4 vCPUs (AMD EPYC).", "r²SCAN single point (17 atoms, 256 k-points): 30 s on 4 vCPUs (AMD EPYC).", "Together these used 5.7 vCPU-minutes."]}}